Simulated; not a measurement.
{"formula": "Y3Sc3IrTe2", "space_group": "P-62m", "property": "a calculation that gave no result", "of": {"calculation": "magnetocrystalline anisotropy", "settings": {"functional": "r2SCAN", "self-consistent": false}}, "method": {"name": "magnetocrystalline anisotropy, for the crystal as relaxed in r²SCAN", "program": "dft"}, "caution": "The crystal's structure or ground state is in some doubt; see the notes after the results.", "structure": {"cell": {"a": 7.971, "c": 4.021}, "sites": [["Y", "3f", 0.3898, 0, 0], ["Sc", "3g", 0.7705, 0, 0.5], ["Ir", "1a", 0, 0, 0], ["Te", "2d", "1/3", "2/3", 0.5]], "relaxed_in": "r²SCAN", "starting_structure": "a calculated one from the Open Quantum Materials Database"}, "ground_state": {"method": "r²SCAN", "program": "dft", "energy_above_hull_meV_per_atom": 8, "magnetic_order": "ferromagnetic", "kind_of_order_is_decided_in_this_method": false}, "notes_on_the_results": {"notes": ["The anisotropy is not settled, since the spins' response to spin–orbit coupling could not be solved.", "The remaining notes are on the crystal's structure and ground state.", "The magnetic order is undecided, since the lowest states are too close to rank with confidence. DFT often gives a metal weak moments that the real one lacks, so this one's may not be real."]}, "run_times": {"this_calculation": ["r²SCAN single point with force-theorem magnetic anisotropy, stopped by an error (9 atoms, 225 k-points, spin-polarised): 48 s on 16 vCPUs (AMD EPYC)."]}}